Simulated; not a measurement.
{"formula": "GdScH2Br4", "space_group": "P-6m2", "property": "Bader charges", "method": {"name": "r²SCAN+rVV10, with Bader's analysis of the density", "program": "our DFT code", "known_error": "In our tests on over 100 crystals, our DFT code's and VASP's mean charges of an element differed by 0.01 e in the median, and by about 0.3 e at most, in perchlorates, where our DFT code's match a calculation with all the electrons."}, "notes": ["A Bader charge is not an oxidation state: in a salt it's usually smaller, and in an alloy it also counts how the atoms share the space.", "Our own script averages the atoms' charges, and gives any maximum of the density on a bond between two like atoms of a non-metal or metalloid to those atoms.", "The remaining notes are on the crystal's structure and ground state.", "The gap of a halide in r²SCAN+rVV10 is typically 25 to 35% too narrow, by our tests.", "r²SCAN+rVV10 can choose the wrong magnetic order, or give one to a crystal that really has none."], "values": {"mean_charges_e": {"Gd": 1.87, "Sc": 1.87, "H": -0.59, "Br": -0.64}, "mean_basin_volumes_Å3": {"Gd": 15.2, "Sc": 10.4, "H": 7.0, "Br": 32.0}}, "structure": {"cell": {"a": 3.73, "c": 13.911}, "sites": [["Gd", "1a", 0, 0, 0], ["Sc", "1b", 0, 0, 0.5], ["H", "1c", "1/3", "2/3", 0], ["H", "1f", "2/3", "1/3", 0.5], ["Br", "2h", "1/3", "2/3", 0.3707], ["Br", "2i", "2/3", "1/3", 0.1411]], "relaxed_in": "r²SCAN+rVV10", "starting_structure": "a calculated one from the Open Quantum Materials Database"}, "ground_state": {"method": "r²SCAN+rVV10", "program": "our DFT code", "energy_above_hull_meV_per_atom": 23, "magnetic_order": "antiferromagnetic"}, "run_times": {"this_property": ["Our DFT code, r²SCAN+rVV10 single point with Bader charges (32 atoms, 144 k-points, spin-polarised): 5.6 min on 16 vCPUs (Intel Xeon)."]}}